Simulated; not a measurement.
{"material": "amorphous Zn₄₉Ge₂₂Hf₁₇Sn₁₂ oxide", "nominal_atomic_percent": {"Ge": 8.76, "Hf": 6.77, "O": 60.16, "Sn": 4.78, "Zn": 19.52}, "how_its_cells_were_made": "The learned potential PET-MAD-S 1.6 cooled 6 melts of about 102 atoms (starting temperature 3100 to 3700 K) at 68 to 81 K/ps, with its pressure corrected to DFT's, to 45% of their starting temperature, and then to 300 K in a few ps. VASP, in r²SCAN+rVV10 without spin, then relaxed each glass's atoms and volume at 0 K. Springs kept the hot anions from pairing. So fast a quench leaves more disorder than a real glass has, and the composition may really crystallise or unmix.", "cell": "Number 5 of 6. One cell's values scatter about the glass's.", "atoms_in_the_cell": {"Ge": 9, "Hf": 7, "O": 60, "Sn": 4, "Zn": 20}, "structure": {"method": "A learned potential's quench, last relaxed in r²SCAN+rVV10 by our DFT code.", "cubic_cell_side_angstrom": 10.669, "positions_angstrom": {"Ge": [[4.6, 2.46, 10.33], [9.9, 6.93, 9.55], [1.55, 9.8, 5.99], [6.59, 1.89, 4.14], [4.94, 7.36, 1.71], [9.89, 7.5, 3.4], [6.37, 7.75, 4.94], [1.62, 7.17, 1.1], [4.57, 9.95, 8.28]], "Hf": [[7.21, 5.35, 2.34], [0.34, 6.6, 6.46], [0.55, 1.86, 4.79], [7.92, 3.94, 10.07], [4.85, 4.74, 4.49], [3.17, 4.29, 7.28], [1.77, 1.42, 1.83]], "O": [[1.87, 5.44, 0.71], [5.83, 3.66, 10.66], [9.83, 7.81, 5.14], [3.82, 5.38, 8.83], [9.35, 9.03, 2.76], [9.86, 3.11, 3.92], [7.86, 9.57, 0.55], [0.55, 10.64, 0.1], [6.35, 3.57, 3.56], [2.83, 10.44, 5.02], [3.18, 7.26, 2.16], [5.43, 0.97, 0.18], [2.1, 2.48, 6.27], [2.3, 8.14, 10.47], [10.47, 7.6, 0.44], [4.46, 0.49, 7.06], [5.11, 5.53, 2.13], [2.17, 2.15, 3.58], [0.2, 2.69, 0.85], [9.85, 5.18, 9.74], [2.8, 10.49, 2.04], [5.1, 9.19, 1.95], [5.08, 1.03, 4.03], [6.77, 7.4, 2.09], [0.78, 5.52, 4.86], [10.06, 2.27, 6.43], [6.23, 9.65, 8.89], [6.95, 4.77, 8.5], [7.41, 5.74, 0.3], [8.34, 3.88, 1.53], [8.32, 7.56, 9.02], [3.96, 8.37, 7.86], [3.42, 10.47, 9.53], [9.06, 0.22, 8.89], [7.79, 1.09, 3.13], [6.76, 7.56, 6.65], [3.24, 2.71, 0.78], [9.2, 2.94, 8.75], [8.47, 1.71, 0.31], [0.29, 7.57, 8.32], [4.68, 8.14, 4.57], [7.11, 2.15, 5.83], [3.19, 4.56, 3.52], [1.47, 10.39, 7.65], [10.67, 0.96, 2.79], [4.61, 3.34, 5.94], [1.34, 5.06, 7.49], [1.75, 8.06, 5.93], [0.15, 10.56, 5.22], [6.89, 1.81, 8.57], [8.2, 10.3, 6.49], [3.79, 5.73, 5.98], [7.24, 9.09, 4.29], [4.01, 2.67, 8.65], [8.98, 6.01, 3.19], [5.12, 7.27, 10.57], [1.16, 2.58, 9.03], [6.5, 6.04, 4.45], [9.33, 5.38, 6.57], [0.86, 7.31, 2.75]], "Sn": [[9.21, 2.24, 2.21], [7.23, 0.39, 10.02], [8.45, 1.44, 7.24], [10.3, 1.53, 9.84]], "Zn": [[9.61, 4.81, 4.68], [4.05, 10.15, 0.64], [5.54, 2.12, 7.19], [3.44, 4.52, 1.61], [9.04, 9.72, 4.86], [7.74, 8.93, 7.68], [7.65, 5.97, 7.27], [1.5, 9.49, 9.35], [4.08, 9.9, 3.57], [7.15, 9.41, 2.4], [7.15, 7.71, 10.63], [3.51, 7.18, 9.32], [9.88, 9.51, 0.97], [5.54, 5.43, 9.72], [0.86, 4.19, 10.34], [3.54, 1.67, 5.07], [2.15, 6.13, 3.72], [10.57, 3.77, 7.59], [3.68, 7.65, 6.12], [2.46, 1.42, 7.97]]}}, "density": {"method": "The volume that VASP's r²SCAN+rVV10 gave after the learned potential's quench.", "known_error": "It was 4% from the measured density (root mean square) in 45 oxide glasses and dense films.", "g_per_cm3": 6.35}, "thermal_conductivity": {"method": "Calculated by the harmonic theory of Allen and Feldman, in r²SCAN+rVV10 without spin, by our plane-wave PAW DFT code. That relaxed the cell's atoms again at its volume, to 0.003 eV/Å, and found its force constants by perturbation theory, at 500 eV and Γ. They were interpolated to 4×4×4 wavevectors, with the long-ranged forces of the Born charges. A mode's diffusivity sums its couplings to the others by the heat flux, and we gave that sum's delta function a Gaussian's standard deviation of 1 meV, which is four spacings of the lower half of the modes. The modes have Bose–Einstein statistics, and the structure is frozen at every temperature. Anharmonicity, the long free paths of sound waves, any electrons' heat and a film's interfaces are left out.", "known_error": "It usually reads low, and it failed its check on films. For about 55 bulk oxide glasses at room temperature, it gave a median 0.8 of the measured value, and 0.65 to 1.1 for eight in ten. About a quarter of those were measured as diffusivities, which we multiplied by our own heat capacities. For 19 oxide and nitride films the median was 0.8 too, but that range was 0.5 to 1.6, and it predicted the changes between one laboratory's films no better than assuming none. In–Zn and In–Ga–Zn oxides read 0.45 to 0.75, and no oxide of Hf or Zr could be checked. Other temperatures are nearly unchecked, and the cold values can be much lower still, as Si₃N₄'s was at 100 K.", "at_300_k_w_per_m_k": 0.761, "along_x_y_and_z_at_300_k_w_per_m_k": [0.786, 0.718, 0.779], "by_temperature_w_per_m_k": {"100 K": 0.418, "150 K": 0.554, "200 K": 0.648, "250 K": 0.714, "300 K": 0.761, "400 K": 0.82, "500 K": 0.852, "600 K": 0.872}}, "dielectric_response": {"method": "Perturbation theory in r²SCAN+rVV10 by our DFT code, on a shifted 2×2×2 mesh, with the ions' part from the harmonic modes at Γ. One soft mode can dominate that part in a cell.", "known_error": "These weren't themselves checked against measurements. In 356 oxide cells both constants were a median 2% above those of a method in VASP, whose static constant erred by about 25% against measured oxides. That one was 1.6 to 1.8 times too high for five of nine films with much La or Zr, and only 0.4 to 0.6 of the four highest measured constants, those of Nb₂O₅, SrTa₂O₆, LaLuO₃ and a bismuth borate.", "electronic_dielectric_constant": 3.87, "static_dielectric_constant": 13.5, "mean_born_charges_e": {"Ge": 3.46, "Hf": 4.78, "O": -2.08, "Sn": 3.97, "Zn": 2.22}}, "run_times": ["r²SCAN+rVV10 relaxation, perturbation theory with a field and Allen–Feldman sums in our DFT code (100 atoms): 590 s on 16 vCPUs (AMD EPYC)."]}